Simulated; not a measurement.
{"formula": "In4Bi5", "space_group": "C2/m", "property": "optical response and colour of a metal", "method": {"name": "r²SCAN+rVV10", "program": "dft", "known_error": "In our tests on 21 metals, its reflectance near 633 nm missed the measured one by 4 percentage points in the median, but by 19 to 28 in copper, TiN and AuAl₂, and in an earlier test by 38 in VN."}, "notes": ["The spectrum is that of independent particles, without local fields or spin–orbit coupling. The free electrons' damping isn't calculated, but taken as 0.1 eV. The transitions between bands are smeared by 0.1 eV, and their lifetimes, which would smooth peaks and dips, are left out.", "A reflectance is a flat surface's at normal incidence, and the colour is that of its mirror reflection in daylight. They and ε are means over polarisations. The film is free-standing and has that mean ε, and the sunlight is AM1.5G. The sphere is far smaller than the wavelength, and a value for a range is a mean over photon energy.", "The lowest plasmon is taken as the first energy at which ε₁ rises through zero with an ε₂ under 2, or under 5 if that zero is sharp. The strongest peak of energy loss can lie far higher. Over 8 eV ε₁ often grazes zero, so the plasmon can be many eV wide, and another zero could have counted. Its energy hasn't been tested against measurement."], "caution": "The crystal's structure or ground state is in some doubt; see the notes after the results.", "values": {"unscreened_plasma_energy_of_free_electrons_eV": 6.77, "least_unscreened_plasma_energy_over_polarisations_eV": 6.08, "polarisation_of_plasmon_and_onset": "in the direction in which the crystal conducts best", "lowest_plasmon_eV": 12.8, "interband_onset_eV": null, "reflectance_percent": {"450 nm": 89, "550 nm": 89, "633 nm": 89, "650 nm": 89}, "permittivity_at_633_nm": {"ε1": -35, "ε2": 13}, "interband_ε2": {"0.5 eV": 230, "0.75 eV": 114, "1 eV": 67, "1.25 eV": 42, "1.5 eV": 27, "2 eV": 11, "3 eV": 3.3, "5 eV": 2.0}, "plasmonic_quality_−ε1/ε2_at_633_nm": 2.7, "colour_CIELAB": {"L*": 96, "a*": 0, "b*": 0, "C*": 0}, "sunlight_absorbed_by_an_opaque_piece_percent": 11, "daylight_through_a_10_nm_film_percent": 20, "width_of_hyperbolic_range_eV": 0.0, "absorption_of_a_small_sphere_in_water_um2_per_um3": {"400 to 700 nm": 5.0, "700 to 1350 nm": 1.1}, "mean_interband_ε2_from_800_to_2500_nm": 83}, "structure": {"cell": {"a": 14.263, "b": 4.546, "c": 9.384, "beta": 114.4}, "sites": [["In", "4i", 0.0045, 0, 0.6689], ["In", "4i", 0.3417, 0, 0.2289], ["Bi", "2a", 0, 0, 0], ["Bi", "4i", 0.3406, 0, 0.5575], ["Bi", "4i", 0.323, 0, 0.8856]], "relaxed_in": "r²SCAN+rVV10", "starting_structure": "a calculated one from the Alexandria database"}, "ground_state": {"method": "r²SCAN+rVV10", "program": "dft", "energy_above_hull_meV_per_atom": 82, "magnetic_order": "none"}, "notes_on_the_results": {"notes": ["The free electrons' plasma energy is 6.77 eV (7.6 nearly perpendicular to the bc plane, 6.5 along b and 6.1 at 9° from c). The plasmon is given for light polarised in the direction in which the crystal conducts best. With the transitions between bands, the lowest plasmon lies at 12.80 eV, where that polarisation's ε₁ rises through zero and ε₂, with the free electrons' part, is 0.52.", "Up to 8 eV, the mean ε₂ of the transitions between bands has a local peak of 4.5 at 6.0 eV. For light polarised in the direction in which the crystal conducts best, the ε₂ of the transitions between bands is already over 1 at 0.3 eV, the lowest energy that is looked at, so no onset is given. A clear window, in which it stays under 1 just above the plasmon, is looked for only where the plasmon lies under 5 eV.", "At 633 nm, depending on the polarisation, the reflectance runs from 88 to 92%, a contrast of 3 points by the unrounded values.", "Between 0.5 and 5 eV, a small sphere of it in water absorbs with its most prominent peak at 4.62 eV, where its cross-section for each volume is 285 μm² per μm³ and ε is −3.7 + 1.4i for the polarisation that absorbs most. The sphere's plasmon needs ε₁ near −3.5 and a small ε₂.", "The remaining notes are on the crystal's structure and ground state.", "The crystal's relaxation moved far from the starting structure.", "Started from a learned potential's guess instead, DFT relaxes the crystal into another form, with space group C2/m and 30.84 Å³ per atom, which is 23 meV per atom lower, and which the energy above the hull doesn't count."]}, "run_times": {"this_property": ["r²SCAN+rVV10 single point with independent-particle optics (9 atoms, 240 k-points, 141 bands, k·p interpolation between the k-points): 62 s on 16 vCPUs (AMD EPYC)."]}}